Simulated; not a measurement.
{"material": "amorphous Nb₂Zr₂O₉ on monolayer WSe₂", "family": "amorphous insulators on monolayer channels", "design": {"channel": "WSe2", "host": "Zr", "guest": "Nb", "share": 0.5, "nitrogen": 0}, "what": "one periodic stack of amorphous Nb₂Zr₂O₉ and monolayer WSe₂, with two interfaces", "formula": "Nb18W12Zr18H8O85Se24", "method": "A stack is periodic, with one perfect trigonal prismatic sheet of 12 formula units between the two faces of a film of the insulator. The film was melted and quenched alone by the learned potential PET-MAD, with every mass set to 25 u, and four hydrogens on each face, which extra anions balance (two H₂O in an oxide). Restraints kept it within 21 Å, the anions apart, and each hydrogen on an anion near its face. That potential, with D3's dispersion, laid the sheet on the film and set the stack's height. Then r²SCAN+rVV10 relaxed its atoms for up to about eight steps at Γ, and r²SCAN at one other k-point lined up the sheet and the film's middle by the potentials at their atoms. The insulator's edges are medians over 6 cells of the glass alone, which PET-MAD quenched and r²SCAN relaxed. They are from PBE0 with 1/ε∞ of exact exchange, in one snapshot of PET-MAD's zero-point and 300 K vibrations. The sheet is cut from the 2H crystal, as r²SCAN+rVV10 relaxes that. Its edges are the free sheet's in HSE06, each moved as spin–orbit coupling moves r²SCAN's. The code is our DFT code, but for the crystal, the spin–orbit shifts and the glass's ε∞, which are VASP's.", "check_against_measurements": {"summary": "This method failed its check, against 20 barriers for holes by photoemission on MoS₂ and WS₂ of one or more layers. A change of insulator was 1.31 eV off (root mean square), where 0.5 was allowed and predicting no change gives 1.28. The values were 1.0 eV off, and the worst, one each of TiO₂ and ZnO, 2.5 eV. Three changes of channel on silica were 0.95 eV off, against 0.57. Six conduction edges by internal photoemission were from 0.4 eV too low to 1.4 eV too high. These figures are from before hydrogen was tethered to the anions in the melt. The channel's gap, which the barrier for electrons subtracts, is unchecked, as are the density, the permittivity and the bonds.", "properties": {}}, "caveats": ["The barriers rest on the dipoles of the film's faces, which the potential and the assumed amount of hydrogen set, and the standard errors leave that out. The potential feels no long-range field, and nothing keeps a film unpolarised. So a stack's barriers are for the film's middle, between faces whose own can differ by 2 eV. An insulator that is grown on a sheet may meet it quite differently, and its screening of the sheet's gap isn't included.", "A stack has a gap if r²SCAN gives it over 0.3 eV at its one k-point. The others are averaged in, and the mean is unsound if they are the majority.", "By our own rule, a cell is partly crystallised if its cations' strongest Bragg peak is over half a perfect crystal's. Glassy ones have 0.15 to 0.4 of it, and some lie between.", "The hybrid's gaps of these glasses can miss those of real films by about 2 eV either way. Silica's is 9.9 eV against a measured 8.9 (Afanas'ev and Stesmans, 2000).", "The quick quench leaves defects in some films, such as molecules of water, or silicon with under four anions."], "this_stack": {"electron_barrier_ev": 0.01, "hole_barrier_ev": 3.57, "r2scan_gap_at_one_k_point_ev": 1.233}, "mean_of_all_stacks": {"electron_barrier_ev": 0.132, "hole_barrier_ev": 3.449, "percent_with_a_gap": 100.0}, "partly_crystallised": false, "strongest_bragg_peak_of_the_cations": 0.187, "closest_pair_across_without_hydrogen": {"atoms": "Se–O", "angstrom": 2.87}, "hydrogens_on_no_anion": 0, "oxygens_with_two_or_more_hydrogens": 2, "quench_ps": 14.1, "structure_from_learned_potential": {"lattice_angstrom": [[11.424, 0.0, 0.0], [-5.712, 9.894, 0.0], [0.0, 0.0, 26.238]], "sites_fractional": [["W", 0.1596, 0.6658, 0.0543], ["Se", 0.8263, 0.3324, 0.9905], ["Se", 0.8252, 0.3313, 0.1166], ["W", 0.3268, 0.9986, 0.0543], ["Se", 0.9924, 0.6654, 0.9917], ["Se", 0.9927, 0.6646, 0.118], ["W", 0.1597, 0.1647, 0.0539], ["Se", 0.8274, 0.8314, 0.9908], ["Se", 0.8255, 0.8319, 0.1178], ["W", 0.3267, 0.4978, 0.0539], ["Se", 0.993, 0.1647, 0.9903], ["Se", 0.9926, 0.1641, 0.1168], ["W", 0.4933, 0.8324, 0.054], ["Se", 0.1598, 0.4987, 0.991], ["Se", 0.16, 0.4984, 0.1168], ["W", 0.4921, 0.3309, 0.0538], ["Se", 0.1595, 0.9972, 0.9909], ["Se", 0.1602, 0.999, 0.1178], ["W", 0.6599, 0.6657, 0.054], ["Se", 0.3263, 0.3313, 0.9903], ["Se", 0.3261, 0.3313, 0.1174], ["W", 0.8261, 0.9978, 0.0538], ["Se", 0.4932, 0.6653, 0.9905], ["Se", 0.493, 0.6651, 0.1172], ["W", 0.6588, 0.1647, 0.0535], ["Se", 0.3264, 0.8318, 0.9909], ["Se", 0.3266, 0.8319, 0.1177], ["W", 0.8255, 0.4987, 0.0543], ["Se", 0.4923, 0.1646, 0.9901], ["Se", 0.4933, 0.1655, 0.1175], ["W", 0.9926, 0.8316, 0.0548], ["Se", 0.6591, 0.4982, 0.9905], ["Se", 0.6584, 0.4981, 0.1171], ["W", 0.9924, 0.3309, 0.0538], ["Se", 0.6595, 0.9979, 0.9901], ["Se", 0.6602, 0.9992, 0.1172], ["O", 0.714, 0.8988, 0.6567], ["O", 0.6515, 0.016, 0.3754], ["O", 0.1902, 0.2438, 0.5232], ["Zr", 0.5567, 0.538, 0.3152], ["O", 0.4292, 0.8696, 0.6934], ["O", 0.9196, 0.6008, 0.5211], ["Zr", 0.7817, 0.7315, 0.3906], ["Nb", 0.5274, 0.9383, 0.4281], ["Nb", 0.7634, 0.4448, 0.4785], ["O", 0.9188, 0.8461, 0.5205], ["O", 0.6287, 0.7045, 0.5445], ["Nb", 0.1092, 0.7822, 0.754], ["O", 0.2476, 0.241, 0.2634], ["O", 0.2108, 0.4949, 0.6422], ["O", 0.6782, 0.0243, 0.4728], ["Zr", 0.269, 0.7084, 0.6419], ["O", 0.2949, 0.8486, 0.7844], ["Zr", 0.7896, 0.7087, 0.8209], ["Nb", 0.0679, 0.0021, 0.3949], ["Zr", 0.83, 0.1543, 0.5195], ["O", 0.3847, 0.5222, 0.5028], ["O", 0.3289, 0.1558, 0.6682], ["O", 0.0412, 0.1334, 0.3567], ["O", 0.6518, 0.3281, 0.4268], ["O", 0.4107, 0.2897, 0.4521], ["O", 0.7249, 0.4027, 0.725], ["O", 0.7353, 0.8295, 0.7728], ["O", 0.7884, 0.6661, 0.6046], ["O", 0.3681, 0.9178, 0.6087], ["O", 0.4946, 0.1308, 0.7515], ["Zr", 0.6587, 0.285, 0.586], ["O", 0.9882, 0.8175, 0.3796], ["O", 0.8431, 0.1266, 0.3003], ["O", 0.9938, 0.8071, 0.7986], ["O", 0.941, 0.6281, 0.7216], ["O", 0.9043, 0.053, 0.5481], ["O", 0.571, 0.5079, 0.2431], ["Zr", 0.2356, 0.2944, 0.3331], ["Zr", 0.8495, 0.1046, 0.3816], ["O", 0.6579, 0.4457, 0.5327], ["O", 0.5777, 0.1604, 0.6517], ["O", 0.6094, 0.2469, 0.338], ["Zr", 0.4271, 0.708, 0.5284], ["O", 0.3597, 0.6657, 0.8529], ["O", 0.1543, 0.922, 0.7101], ["O", 0.0785, 0.9493, 0.6132], ["Nb", 0.481, 0.9626, 0.7568], ["Nb", 0.043, 0.4262, 0.4251], ["O", 0.9666, 0.3121, 0.2118], ["O", 0.2043, 0.963, 0.5275], ["O", 0.369, 0.5256, 0.3236], ["O", 0.8436, 0.4427, 0.6115], ["Nb", 0.9412, 0.3044, 0.284], ["O", 0.5651, 0.926, 0.8105], ["O", 0.8495, 0.9303, 0.4045], ["O", 0.7538, 0.6205, 0.4572], ["O", 0.1929, 0.6695, 0.7157], ["O", 0.6917, 0.1122, 0.5799], ["O", 0.1962, 0.5729, 0.3932], ["O", 0.1701, 0.4204, 0.7839], ["O", 0.5707, 0.6495, 0.3832], ["O", 0.591, 0.5921, 0.8023], ["O", 0.1245, 0.1821, 0.6129], ["O", 0.9384, 0.2268, 0.4484], ["O", 0.9128, 0.1087, 0.7739], ["O", 0.8923, 0.3321, 0.7848], ["Nb", 0.3666, 0.9871, 0.5445], ["O", 0.8593, 0.4204, 0.2906], ["O", 0.7366, 0.7433, 0.3113], ["O", 0.9547, 0.3095, 0.6859], ["O", 0.1269, 0.2367, 0.7043], ["O", 0.2478, 0.6425, 0.5602], ["O", 0.7305, 0.5348, 0.3529], ["O", 0.9936, 0.3297, 0.5771], ["O", 0.4405, 0.35, 0.3454], ["O", 0.9503, 0.9758, 0.6983], ["Zr", 0.5115, 0.5502, 0.7283], ["O", 0.4992, 0.7916, 0.6007], ["O", 0.2095, 0.3637, 0.4149], ["Zr", 0.5862, 0.983, 0.6396], ["Nb", 0.8669, 0.4773, 0.7754], ["Zr", 0.0727, 0.0418, 0.5435], ["O", 0.4524, 0.3569, 0.7365], ["Nb", 0.2997, 0.3529, 0.474], ["Nb", 0.502, 0.2527, 0.6952], ["Zr", 0.632, 0.7113, 0.6256], ["O", 0.142, 0.6715, 0.9008], ["O", 0.6959, 0.6424, 0.6953], ["Nb", 0.7721, 0.3932, 0.3548], ["Nb", 0.1291, 0.0594, 0.6674], ["O", 0.4349, 0.0324, 0.4214], ["Zr", 0.4561, 0.2084, 0.3918], ["O", 0.7952, 0.3238, 0.5182], ["O", 0.2509, 0.1103, 0.3691], ["O", 0.4262, 0.8077, 0.3589], ["O", 0.4651, 0.5811, 0.6575], ["O", 0.7915, 0.5277, 0.8277], ["Zr", 0.2483, 0.6209, 0.7869], ["Zr", 0.547, 0.7429, 0.8291], ["O", 0.4855, 0.1702, 0.5449], ["Nb", 0.3881, 0.6465, 0.3806], ["Nb", 0.7958, 0.966, 0.7271], ["Nb", 0.021, 0.2835, 0.7496], ["Nb", 0.784, 0.6816, 0.5304], ["Nb", 0.0842, 0.3206, 0.6354], ["O", 0.0873, 0.6662, 0.6206], ["O", 0.8989, 0.3104, 0.3663], ["Zr", 0.7986, 0.5466, 0.6633], ["O", 0.436, 0.6684, 0.7584], ["O", 0.0767, 0.4812, 0.4897], ["O", 0.5988, 0.3887, 0.6413], ["O", 0.7145, 0.7732, 0.872], ["O", 0.9077, 0.4878, 0.4201], ["Zr", 0.0231, 0.5335, 0.5625], ["O", 0.6703, 0.0354, 0.7179], ["O", 0.0915, 0.0443, 0.4606], ["O", 0.4238, 0.8868, 0.5048], ["O", 0.4617, 0.7433, 0.4477], ["O", 0.5107, 0.319, 0.865], ["O", 0.1121, 0.3686, 0.3063], ["O", 0.0581, 0.6027, 0.8001], ["H", 0.0489, 0.3692, 0.1934], ["H", 0.8028, 0.7596, 0.2855], ["H", 0.601, 0.5139, 0.2085], ["H", 0.3235, 0.2402, 0.2481], ["H", 0.469, 0.3059, 0.832], ["H", 0.2253, 0.6754, 0.89], ["H", 0.0864, 0.645, 0.8705], ["H", 0.6034, 0.3861, 0.8585]]}, "structure_after_r2scan": {"lattice_angstrom": [[11.424, 0.0, 0.0], [-5.712, 9.894, 0.0], [0.0, 0.0, 26.238]], "sites_fractional": [["W", 0.1612, 0.6468, 0.05], ["Se", 0.8282, 0.3139, 0.9863], ["Se", 0.8271, 0.3126, 0.1134], ["W", 0.3287, 0.9801, 0.0499], ["Se", 0.9936, 0.646, 0.9869], ["Se", 0.9948, 0.6462, 0.1142], ["W", 0.1619, 0.1468, 0.0499], ["Se", 0.8297, 0.8136, 0.9869], ["Se", 0.8281, 0.8134, 0.114], ["W", 0.3285, 0.4798, 0.0499], ["Se", 0.9948, 0.1466, 0.9863], ["Se", 0.9953, 0.1461, 0.1135], ["W", 0.4956, 0.8135, 0.0503], ["Se", 0.1616, 0.4803, 0.9863], ["Se", 0.1618, 0.4799, 0.1135], ["W", 0.4942, 0.3128, 0.0497], ["Se", 0.1614, 0.9794, 0.9864], ["Se", 0.1625, 0.9808, 0.1138], ["W", 0.6617, 0.6471, 0.05], ["Se", 0.3281, 0.3133, 0.986], ["Se", 0.3282, 0.3131, 0.1137], ["W", 0.8284, 0.98, 0.0501], ["Se", 0.4953, 0.6469, 0.9862], ["Se", 0.495, 0.6466, 0.1138], ["W", 0.6612, 0.1465, 0.0497], ["Se", 0.3296, 0.8134, 0.987], ["Se", 0.3285, 0.8136, 0.1137], ["W", 0.8279, 0.48, 0.0504], ["Se", 0.4946, 0.1466, 0.9859], ["Se", 0.495, 0.1467, 0.1134], ["W", 0.9951, 0.8131, 0.0506], ["Se", 0.6617, 0.4802, 0.9863], ["Se", 0.6607, 0.4796, 0.1135], ["W", 0.9946, 0.313, 0.05], ["Se", 0.6618, 0.9796, 0.9861], ["Se", 0.662, 0.9807, 0.1138], ["O", 0.7155, 0.9012, 0.6577], ["O", 0.6367, 0.0124, 0.3731], ["O", 0.1688, 0.2415, 0.5144], ["Zr", 0.5441, 0.5337, 0.315], ["O", 0.4331, 0.8796, 0.6943], ["O", 0.9135, 0.6027, 0.5225], ["Zr", 0.77, 0.727, 0.39], ["Nb", 0.518, 0.9317, 0.4264], ["Nb", 0.7539, 0.445, 0.4791], ["O", 0.9177, 0.848, 0.5256], ["O", 0.6298, 0.7129, 0.5467], ["Nb", 0.1152, 0.7921, 0.7544], ["O", 0.2329, 0.2455, 0.268], ["O", 0.2102, 0.503, 0.6398], ["O", 0.699, 0.0342, 0.464], ["Zr", 0.2719, 0.7194, 0.6425], ["O", 0.3002, 0.8538, 0.7847], ["Zr", 0.7962, 0.7174, 0.8249], ["Nb", 0.0551, 0.9967, 0.3953], ["Zr", 0.8316, 0.1582, 0.5195], ["O", 0.3864, 0.5195, 0.5156], ["O", 0.3388, 0.1647, 0.6709], ["O", 0.0368, 0.1462, 0.3683], ["O", 0.6417, 0.3265, 0.4282], ["O", 0.4051, 0.2847, 0.457], ["O", 0.7326, 0.4106, 0.7256], ["O", 0.7449, 0.8372, 0.7748], ["O", 0.7849, 0.6663, 0.6061], ["O", 0.3734, 0.9283, 0.6091], ["O", 0.5033, 0.1372, 0.7534], ["Zr", 0.6625, 0.2905, 0.5878], ["O", 0.9732, 0.8133, 0.3763], ["O", 0.8386, 0.1227, 0.3079], ["O", 0.9986, 0.8125, 0.7988], ["O", 0.946, 0.6354, 0.7227], ["O", 0.9071, 0.0594, 0.5502], ["O", 0.5577, 0.4908, 0.2447], ["Zr", 0.2243, 0.2956, 0.3373], ["Zr", 0.8339, 0.1033, 0.3909], ["O", 0.655, 0.4508, 0.5349], ["O", 0.5878, 0.1684, 0.6537], ["O", 0.5908, 0.2419, 0.3392], ["Zr", 0.4301, 0.7119, 0.5306], ["O", 0.3608, 0.6702, 0.8542], ["O", 0.1583, 0.932, 0.711], ["O", 0.088, 0.9605, 0.6135], ["Nb", 0.4869, 0.9682, 0.7588], ["Nb", 0.0291, 0.4375, 0.4252], ["O", 0.9624, 0.2998, 0.2177], ["O", 0.2126, 0.9695, 0.5276], ["O", 0.3608, 0.529, 0.3221], ["O", 0.8478, 0.4484, 0.6124], ["Nb", 0.93, 0.2973, 0.288], ["O", 0.5698, 0.933, 0.8128], ["O", 0.8397, 0.9263, 0.4042], ["O", 0.7455, 0.6225, 0.4589], ["O", 0.197, 0.6765, 0.7157], ["O", 0.6911, 0.1136, 0.5792], ["O", 0.1796, 0.5754, 0.3913], ["O", 0.18, 0.4298, 0.7794], ["O", 0.557, 0.6422, 0.3852], ["O", 0.5977, 0.6021, 0.8055], ["O", 0.1432, 0.1965, 0.6101], ["O", 0.9488, 0.2444, 0.4517], ["O", 0.924, 0.117, 0.7724], ["O", 0.9023, 0.3413, 0.7826], ["Nb", 0.3759, 0.9952, 0.5443], ["O", 0.8408, 0.4071, 0.2916], ["O", 0.7169, 0.7385, 0.3114], ["O", 0.9587, 0.3096, 0.683], ["O", 0.1349, 0.2435, 0.7017], ["O", 0.2503, 0.6577, 0.5597], ["O", 0.7181, 0.5323, 0.3535], ["O", 0.9972, 0.3379, 0.5747], ["O", 0.4296, 0.3518, 0.3504], ["O", 0.9557, 0.9865, 0.6956], ["Zr", 0.5174, 0.5594, 0.732], ["O", 0.4966, 0.793, 0.6043], ["O", 0.2481, 0.4049, 0.4151], ["Zr", 0.5905, 0.9882, 0.6411], ["Nb", 0.8744, 0.4867, 0.7771], ["Zr", 0.0741, 0.0444, 0.543], ["O", 0.4651, 0.367, 0.7388], ["Nb", 0.3065, 0.3643, 0.4768], ["Nb", 0.5119, 0.2608, 0.6979], ["Zr", 0.6295, 0.7121, 0.6281], ["O", 0.1683, 0.7396, 0.8959], ["O", 0.6992, 0.649, 0.697], ["Nb", 0.7548, 0.3871, 0.355], ["Nb", 0.1387, 0.0724, 0.6674], ["O", 0.4291, 0.0293, 0.4236], ["Zr", 0.4419, 0.2049, 0.3937], ["O", 0.7881, 0.324, 0.5177], ["O", 0.2392, 0.1079, 0.3705], ["O", 0.4144, 0.8012, 0.364], ["O", 0.4637, 0.5838, 0.6617], ["O", 0.7954, 0.5336, 0.8287], ["Zr", 0.2547, 0.6297, 0.7885], ["Zr", 0.5511, 0.7508, 0.8333], ["O", 0.4871, 0.1788, 0.548], ["Nb", 0.3726, 0.6335, 0.3823], ["Nb", 0.8024, 0.9708, 0.7277], ["Nb", 0.0279, 0.2916, 0.7472], ["Nb", 0.7808, 0.6829, 0.5321], ["Nb", 0.0907, 0.3272, 0.6319], ["O", 0.0892, 0.6775, 0.6213], ["O", 0.8762, 0.3068, 0.3719], ["Zr", 0.8044, 0.5537, 0.6646], ["O", 0.4458, 0.6834, 0.761], ["O", 0.0732, 0.4993, 0.489], ["O", 0.6046, 0.3943, 0.6427], ["O", 0.7201, 0.7837, 0.8745], ["O", 0.8957, 0.4979, 0.4207], ["Zr", 0.0249, 0.5436, 0.5632], ["O", 0.6757, 0.0387, 0.7195], ["O", 0.0793, 0.0226, 0.4615], ["O", 0.4517, 0.9051, 0.5068], ["O", 0.4473, 0.7338, 0.4501], ["O", 0.5081, 0.3211, 0.8617], ["O", 0.0977, 0.3708, 0.3161], ["O", 0.0631, 0.6082, 0.8004], ["H", 0.0385, 0.352, 0.1956], ["H", 0.7812, 0.7657, 0.2839], ["H", 0.5969, 0.4965, 0.2117], ["H", 0.2893, 0.2664, 0.2383], ["H", 0.4691, 0.3255, 0.8296], ["H", 0.2476, 0.7293, 0.8947], ["H", 0.1067, 0.6758, 0.871], ["H", 0.6023, 0.3896, 0.8583]]}, "definitions": "The barrier for holes is the channel's valence edge less the insulator's, and that for electrons is the insulator's conduction edge less the channel's. By our own rule, the glass's valence edge passes over one filled level for every 20 anions, which in oxides usually puts it 0.2 to 0.7 eV under the highest, and with nitrogen can put it further. Its conduction edge passes over up to as many empty levels that are spread over fewer than ten atoms.", "run_times": ["r²SCAN and HSE06 on the channel in our DFT code, 2 runs (3 to 12 atoms): 24 to 45 s each on 16 vCPUs (AMD EPYC, Intel Xeon).", "melt, quench and vibrations of the glass with PET-MAD, 6 runs (104 atoms): 1,375 to 3,407 s each on 4 vCPUs (AMD EPYC).", "r²SCAN relaxation of the glass in our DFT code, 6 runs (104 atoms): 131 to 710 s each on 16 vCPUs (AMD EPYC, Intel Xeon).", "levels of the glass in our DFT code, once with HSE06 and twice with dielectric-dependent PBE0, 6 runs (104 atoms): 234 to 483 s each on 16 vCPUs (AMD EPYC, Intel Xeon).", "melt and quench of the film with PET-MAD, 16 runs (129 atoms): 1,500 to 3,827 s each on 4 vCPUs (AMD EPYC, Intel Xeon).", "relaxation of the sheet on the film with PET-MAD and D3, 16 runs (165 atoms): 243 to 749 s each on 4 vCPUs (AMD EPYC, Intel Xeon).", "r²SCAN+rVV10 relaxation of the stack in our DFT code, 16 runs (165 atoms): 70 to 288 s each on 16 vCPUs (AMD EPYC, Intel Xeon)."]}